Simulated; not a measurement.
{"formula": "SbAsP2", "space_group": "Cm", "property": "relaxed structure and formation energy", "method": {"name": "r²SCAN+rVV10", "program": "dft", "known_error": "On layered crystals in our tests, it missed measured formation enthalpies by 0.08 eV per atom and volumes by 1.9% on average. Its competing phases and elements may have used one too. Put on one zero, their energies agreed within 0.13 meV per atom in nine of ten, but about one magnetic run in fifty ended in another state."}, "notes": ["A learned potential took the relaxation's first steps, and DFT finished it. No distortion of lower symmetry was looked for, except any that an order of spins or orbitals brings, so the crystal may be unstable against one.", "The values with spin–orbit coupling rest on a further run, with no atom moved. All the others leave it out.", "The hull is built from a list of measured and predicted phases of these elements, in the same method. Most of those were relaxed by a learned potential and then loosely by DFT, which in a few left the potential's cell as it was.", "A label such as P1 counts that element's sites, in the structure's order.", "Our list of phases has no other structure of this formula, so none was compared."], "caution": "Some of these results are doubtful; see the notes after them.", "values": {"formation_energy_eV_per_atom": 0.063, "energy_above_hull_meV_per_atom": 69, "cohesive_energy_eV_per_atom": 3.17, "band_gap_eV": 0.16, "gap_is_direct": false, "least_direct_gap_eV": 0.38, "density_g_per_cm3": 4.61, "volume_Å3_per_atom": 23.31, "magnetic_order": "none", "formation_energy_with_spin_orbit_eV_per_atom": 0.066, "band_gap_with_spin_orbit_eV": 0.15, "least_direct_gap_with_spin_orbit_eV": 0.34, "dimensions_of_bonding": 2, "is_polar": true, "nearest_neighbours_Å": {"P–P": 2.2, "As–P": 2.4, "Sb–P": 2.55}, "neighbours": {"Sb": "2 P at 2.55 Å and 1 As at 2.72 Å [SbP₂As trigonal pyramid]", "As": "2 P at 2.40 Å (99° apart) and 1 Sb at 2.72 Å", "P1": "1 P at 2.20 Å and 2 Sb at 2.55 Å", "P2": "1 P at 2.20 Å and 2 As at 2.40 Å"}, "shortest_distances_of_other_pairs_Å": {"Sb–Sb": 3.67}, "lowest_mixture_of_other_formulas": [{"formula": "SbAs", "space_group": "R3m", "share_of_atoms": 0.5, "formation_energy_eV_per_atom": -0.011, "structure_is_from": "the Materials Project"}, {"formula": "P", "share_of_atoms": 0.5}], "energy_above_that_mixture_meV_per_atom": 69}, "structure": {"cell": {"a": 11.224, "b": 3.666, "c": 4.533, "beta": 91.51}, "sites": [["Sb", "2a", 0, 0, 0], ["As", "2a", 0.2317, 0, 0.1912], ["P", "2a", 0.5307, 0, 0.6198], ["P", "2a", 0.7229, 0, 0.5332]], "relaxed_in": "r²SCAN+rVV10", "before_relaxation": {"source": "a calculated one from the Alexandria database", "space_group": "Cm", "cell": {"a": 11.481, "b": 3.719, "c": 4.473, "beta": 90.47}, "sites": [["Sb", "2a", 0, 0, 0], ["As", "2a", 0.2313, 0, 0.1765], ["P", "2a", 0.5323, 0, 0.6084], ["P", "2a", 0.7215, 0, 0.5268]]}}, "notes_on_the_results": {"notes": ["With a gap as narrow as this crystal's, r²SCAN+rVV10 can put the wrong valley lowest, as it does in Ge.", "The strongest bonds, judged by their lengths, form layers, and the shortest contact between those is Sb–As at 3.65 Å.", "The formation energy is relative to rhombohedral Sb, grey As and black P (measured enthalpies usually start from red P or else from white P, which lies higher).", "No moments survive from a start with parallel spins.", "The band gap is indirect, from a point near k = (0.33, 0, −0.35) to a point near k = (1, 0.1, 0). The least direct gap lies at a point near k = (0.94, 0.03, 0.04). Here k is in the reciprocal axes of the conventional cell.", "Spin–orbit coupling changes the gap by at most a third, and on average narrows the direct gaps by under a third of the least one, so the bands are taken not to be inverted by it.", "In r²SCAN+rVV10, a gap as narrow as this crystal's is often half the real one, or less."]}, "run_times": {"relaxation_and_ground_state": ["The learned potential PET-MAD, first guess at the structure, which DFT may not use (4 atoms): 11 s on 4 vCPUs (AMD EPYC).", "r²SCAN+rVV10 single point, 4 runs (4 atoms): from 7 s (144 k-points, light settings) to 11 s (144 k-points, spin-polarised, light settings) on 4 vCPUs (AMD EPYC), summing to 35 s.", "r²SCAN+rVV10 relaxation, 2 runs (4 atoms): 12 s (400 k-points, 7 steps) and 17 s (384 k-points, 11 steps) on 16 vCPUs (AMD EPYC).", "r²SCAN+rVV10 single point with band energies (4 atoms, 240 k-points, bands at 357 k-points): 7 s on 16 vCPUs (AMD EPYC).", "r²SCAN+rVV10 single point with band energies, 4 runs (4 atoms, 240 k-points): from 9 s to 12 s (both of those: bands at 26 k-points) on 4 vCPUs (AMD EPYC), summing to 43 s.", "r²SCAN+rVV10+SOC single point with band energies, 2 runs (4 atoms, 144 k-points): 8 s (bands at 15 k-points) and 8 s (with a search for the band edges over many further k-points) on 16 vCPUs (AMD EPYC).", "Together these used 20 vCPU-minutes."]}}